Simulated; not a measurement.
{"formula": "TbNi4Au", "space_group": "F-43m", "property": "surface energy and work function", "of": {"face": "(1 1 0)", "termination": "half a plane of Ni, with TbNi2Au at 1.21 Å beneath it as cut"}, "method": {"name": "r²SCAN on a slab", "program": "our DFT code", "known_error": "In our r²SCAN tests on four faces of Fe and Ni, work functions were 0.25 to 1.0 eV too low, and Fe's mean surface energy matched measurement; other magnets' are untested."}, "notes": ["The slab was started in the crystal's magnetic order, and no other was tried at the face.", "The surface stress is rough: in our test on one face of a metal, it went from 0.8 to 1.9 N/m with the mesh and the thickness.", "The moments are sizes, for each element's outermost atoms, however deep those lie. Each is within a sphere whose radius is about 0.4 of its atom's shortest bond, so a change in that bond at the face changes the value by that alone.", "The cut leaves half of one plane on each side, and a face that ends in a whole plane can have very different values.", "The cut breaks 23.6 Tb–Ni (2.87 Å), 17.7 Ni–Au (2.87 Å), 17.7 Ni–Ni (2.47 Å) and 5.9 Tb–Au (3.00 Å) bonds per nm², for the two new faces together.", "The slab is bare and stoichiometric. A learned potential (PET-OMat) chose its cut and starting positions, from which r²SCAN relaxed it. A reconstruction may have been missed, and no other thickness was tried.", "The values leave out spin–orbit coupling.", "The remaining notes are on the crystal's structure and ground state.", "Tb is calculated as trivalent, with its 4f electrons held in the core, so their moment and levels are left out. Its PAW file is pslibrary's, regenerated with an added f projector that was set by agreement with VASP.", "The ground state's values with spin–orbit coupling are our DFT code's without it, plus the changes that VASP finds in r²SCAN, since our DFT code can't add it with our PAW files that hold 4f electrons in the core."], "caution": "The crystal's structure or ground state is in some doubt; see the notes after the results.", "structure": {"cell": {"a": 6.924}, "sites": [["Tb", "4a", 0, 0, 0], ["Ni", "16e", 0.6241, 0.6241, 0.6241], ["Au", "4c", 0.25, 0.25, 0.25]], "relaxed_in": "r²SCAN", "starting_structure": "a calculated one from the Materials Project", "slab": {"atoms": 30, "thickness_A": 12.2, "surface_cell": {"a": 4.9, "b": 6.92, "gamma": 90.0}}}, "values": {"surface_energy_J_per_m2": 1.89, "work_function_eV": 3.79, "tensile_surface_stress_averaged_over_directions_N_per_m": 1.7, "outer_atoms_move_out_from_slab_middle_A": {"Ni": -0.21}, "moment_within_spheres_of_topmost_atoms_μB": {"Ni": 0.63}, "their_moment_within_spheres_in_the_crystal_μB": {"Ni": 0.42}}, "ground_state": {"method": "r²SCAN", "program": "our DFT code", "energy_above_hull_meV_per_atom": 27, "magnetic_order_without_4f_moments": "ferromagnetic"}, "notes_on_the_results": {"notes": ["Another cut of this face gives 1.87 J/m², as the mean of its two sides.", "The remaining notes are on the crystal's structure and ground state.", "Learned potentials relaxed some other structures of this formula and put them higher, and DFT didn't calculate them, so one may still be lower.", "DFT often gives a metal weak moments, outside its 4f shells, that the real one lacks, so this one's may not be real. In the real crystal, ordered 4f spins can induce such weak moments, and set their order."]}, "run_times": {"this_property": ["The learned potential PET-OMat, first guess at the structure, which DFT may not use (6 atoms): 12 s on 4 vCPUs (AMD EPYC).", "The learned potential PET-OMat, screening and relaxations of candidate slabs, 3 runs (at most 96 atoms): from 46 s (1 face) to 2.2 min (7 faces) on 16 vCPUs (AMD EPYC), summing to 4.0 min.", "Our DFT code, r²SCAN relaxation in a fixed cell, 6 runs (spin-polarised, cell with vacuum): from 29 s (18 atoms, 64 k-points, 4 steps) to 3.3 min (30 atoms, 48 k-points, 4 steps) on 16 vCPUs (AMD EPYC), summing to 10 min.", "Our DFT code, r²SCAN single point, 8 runs (spin-polarised): from 26 s (18 atoms, 144 k-points, cell with vacuum) to 3.5 min (30 atoms, 96 k-points, cell with vacuum) on 16 vCPUs (AMD EPYC), summing to 16 min.", "Our DFT code, r²SCAN single point, 2 runs (6 atoms, spin-polarised): 5.1 min (2,448 k-points) and 5.7 min (2,736 k-points) on 4 vCPUs (AMD EPYC).", "Together these used 8.8 vCPU-hours.", "These runs were for 6 cuts of its faces together."]}}